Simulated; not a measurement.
{"formula": "K2HgZnBr6", "space_group": "R3", "property": "effective masses", "method": {"name": "r²SCAN+rVV10 without spin–orbit coupling or phonons, as the bare bands' conductivity masses, averaged over each edge's carriers at 300 K", "program": "The DFT code and BoltzTraP2 26.3.1", "known_error": "We have no test on bands as narrow as its holes', whose masses depend strongly on the functional, and whose real carriers often hop as small polarons, while in our tests the electrons' masses of 12 semiconductors were 8% off HSE06's."}, "notes": ["A carrier's mass is the harmonic mean over directions.", "The distance to the next band is the least at one k-point, among the states within 0.1 eV of the edge.", "Spin–orbit coupling on its heavy atoms can change the masses markedly.", "The remaining notes are on the crystal's structure and ground state.", "The gap of a halide in r²SCAN+rVV10 is typically 25 to 35% too narrow, by our tests.", "With spin–orbit coupling a gap in r²SCAN+rVV10 is usually too narrow, so it needn't be nearer the real one than the gap without."], "caution": "The crystal's structure or ground state is in some doubt; see the notes after the results.", "structure": {"cell": {"a": 7.672, "c": 19.126}, "sites": [["K", "3a", 0, 0, 0], ["K", "3a", 0, 0, 0.492], ["Hg", "3a", 0, 0, 0.2224], ["Zn", "3a", 0, 0, 0.7228], ["Br", "9b", 0.0578, 0.7571, 0.8662], ["Br", "9b", 0.0838, 0.3327, 0.3648]], "relaxed_in": "r²SCAN+rVV10", "starting_structure": "a calculated one from the Alexandria database"}, "values": {"electron_mass_mₑ": 0.46, "electron_masses_by_direction_mₑ": {"in the ab plane": 0.43, "along c": 0.53}, "electron_density_of_states_mass_mₑ": 0.45, "effective_density_of_conduction_states_at_300_K_per_cm3": 7.5e+18, "conduction_bottom_at": "Γ", "distance_to_the_next_conduction_band_eV": 2.05, "hole_mass_mₑ": 4.2, "hole_masses_by_direction_mₑ": {"in the ab plane": 3.2, "along c": 9.9}, "hole_density_of_states_mass_mₑ": 6.3, "effective_density_of_valence_states_at_300_K_per_cm3": 4e+20, "valence_top_at": "Γ", "distance_to_the_next_valence_band_eV": 0.0}, "ground_state": {"method": "r²SCAN+rVV10", "program": "dft", "energy_above_hull_meV_per_atom": 78, "magnetic_order": "none"}, "notes_on_the_results": {"notes": ["The remaining notes are on the crystal's structure and ground state.", "The crystal's relaxation moved far from the starting structure."]}, "run_times": {"this_property": ["r²SCAN+rVV10 single point with band energies, 2 runs (10 atoms, 3×3×3 k-mesh): 13 s (bands at 1 k-point) and 22 s (bands at 35 k-points) on 4 vCPUs (Intel Xeon).", "r²SCAN+rVV10 single point with band energies, 4 runs (10 atoms, 3×3×3 k-mesh): from 11 s (bands at 94 k-points) to 45 s (bands at 320 k-points) on 16 vCPUs (Intel Xeon), summing to 1.7 min.", "BoltzTraP2, band interpolation and Boltzmann transport (10 atoms, 8 bands, 346 irreducible k-points): 5 s on 4 vCPUs (Intel Xeon).", "Together these used 30 vCPU-minutes."]}}